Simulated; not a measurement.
{"formula": "Sr2NiCu3", "space_group": "Fmmm", "property": "Bader charges", "method": {"name": "r²SCAN, with Bader's analysis of the density", "program": "our DFT code", "known_error": "In our tests on over 100 crystals, our DFT code's and VASP's mean charges of an element differed by 0.01 e in the median, and by about 0.3 e at most, in perchlorates, where our DFT code's match a calculation with all the electrons."}, "notes": ["A Bader charge is not an oxidation state: in a salt it's usually smaller, and in an alloy it also counts how the atoms share the space.", "Our own script averages the atoms' charges, and gives any maximum of the density on a bond between two like atoms of a non-metal or metalloid to those atoms.", "Electrons between the atoms, as in an electride, count as an atom's unless the density has a maximum there."], "structure": {"cell": {"a": 8.328, "b": 8.564, "c": 14.409}, "sites": [["Sr", "8f", 0.25, 0.25, 0.25], ["Sr", "8h", 0, 0.2489, 0], ["Ni", "8i", 0, 0, 0.1661], ["Cu", "8i", 0, 0, 0.3307], ["Cu", "16n", 0.2467, 0, 0.0845]], "relaxed_in": "r²SCAN", "starting_structure": "a calculated one from the Alexandria database"}, "values": {"mean_charges_e": {"Sr": 1.33, "Ni": -0.75, "Cu": -0.64}, "mean_basin_volumes_Å3": {"Sr": 19.5, "Ni": 22.5, "Cu": 22.3}}, "ground_state": {"method": "r²SCAN", "program": "our DFT code", "energy_above_hull_meV_per_atom": 70, "magnetic_order": "none"}, "run_times": {"this_property": ["Our DFT code, r²SCAN single point with Bader charges (12 atoms, 360 k-points): 23 s on 16 vCPUs (Intel Xeon)."]}}